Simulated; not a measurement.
{"formula": "Y8Ge3BiTe4", "space_group": "R-3m", "property": "Bader charges", "method": {"name": "r²SCAN+rVV10, with Bader's analysis of the density", "program": "our DFT code", "known_error": "In our tests on over 100 crystals, our DFT code's and VASP's mean charges of an element differed by 0.01 e in the median, and by about 0.3 e at most, in perchlorates, where our DFT code's match a calculation with all the electrons."}, "notes": ["A Bader charge is not an oxidation state: in a salt it's usually smaller, and in an alloy it also counts how the atoms share the space.", "Our own script averages the atoms' charges, and gives any maximum of the density on a bond between two like atoms of a non-metal or metalloid to those atoms.", "Electrons between the atoms, as in an electride, count as an atom's unless the density has a maximum there.", "The values leave out spin–orbit coupling."], "values": {"mean_charges_e": {"Y": 1.73, "Ge": -2.13, "Bi": -1.73, "Te": -1.42}, "mean_basin_volumes_Å3": {"Y": 16.8, "Ge": 36.4, "Bi": 41.2, "Te": 41.4}}, "structure": {"cell": {"a": 8.568, "c": 21.247}, "sites": [["Y", "6c", 0, 0, 0.2399], ["Y", "18h", 0.1595, 0.8405, 0.0918], ["Ge", "9d", 0.5, 0, 0.5], ["Bi", "3b", 0, 0, 0.5], ["Te", "3a", 0, 0, 0], ["Te", "9e", 0.5, 0, 0]], "relaxed_in": "r²SCAN+rVV10", "starting_structure": "a calculated one from the Alexandria database"}, "ground_state": {"method": "r²SCAN+rVV10", "program": "our DFT code", "energy_above_hull_meV_per_atom": 3, "magnetic_order": "none"}, "run_times": {"this_property": ["Our DFT code, r²SCAN+rVV10 single point with Bader charges (16 atoms, 8×8×8 k-mesh): 25 s on 16 vCPUs (AMD EPYC)."]}}